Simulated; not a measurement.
{"formula": "MgCoSiO4", "space_group": "Pnma", "property": "phonon spectrum", "method": {"name": "harmonic phonons by finite displacements in r²SCAN+U", "program": "The DFT code for the forces and phonopy 4.13 for the interpolation, with our own scripts for the force constants and sums", "known_error": "In our tests of r²SCAN on magnetic insulators, mostly with a U, the highest optical frequency at Γ, without any longitudinal shift, was typically 1% from the measured one and at worst 35% (17 crystals), and the entropy, which lacks the spins' part, up to 22% too low (4)."}, "notes": ["The force constants are from frozen waves at 8 distinct wavevectors, on a superlattice that is at least 9 Å across.", "The LO–TO splitting is from Born charges and ε∞ found by perturbation theory with PBEsol+U, on the crystal as relaxed in PBEsol+U, with a U of 3.32 eV on Co, so the longitudinal modes and the highest frequency are less sure than the rest.", "The optical frequencies at Γ are without the shift of the longitudinal modes.", "On a superlattice under 10 Å across the displacements may be off by 5% or more, since it has few of the long waves on which they rest.", "The sums over the modes are given whether or not the crystal survives to each temperature, and leave out anharmonicity, thermal expansion and the spins' part.", "An instability between the calculated wavevectors could be missed, as could a weak one to a uniform strain.", "The Debye temperature is that of a Debye spectrum with the same mean frequency, and can lie far from the usual one, which rests on the sound waves.", "The dispersion's lines are in the reciprocal axes of the conventional cell, and run from Γ up to the wave that doubles the primitive cell. A point with * is interpolated, which is least sure for the lowest branches, and can make a real mode imaginary. At ζ = 0 the longitudinal modes have their shift for that direction. On a superlattice under 10 Å across, a low mode with * can be off by half or more, as one was in our test of HfVGe.", "Wavevectors q are in the reciprocal axes of the conventional cell.", "The remaining notes are on the crystal's structure and ground state.", "In our tests on oxides, the gap in r²SCAN with a U missed measured ones by 0.5 eV on average, and was about as often too wide as too narrow.", "r²SCAN+U can choose the wrong magnetic order, or give one to a crystal that really has none."], "structure": {"cell": {"a": 10.2, "b": 6.02, "c": 4.775}, "sites": [["Mg", "4a", 0, 0, 0], ["Co", "4c", 0.2207, 0.25, 0.4885], ["Si", "4c", 0.4054, 0.25, 0.9262], ["O", "4c", 0.0517, 0.25, 0.7264], ["O", "4c", 0.4118, 0.25, 0.2637], ["O", "8d", 0.1631, 0.5334, 0.2769]], "relaxed_in": "r²SCAN+U (U = 2.3 eV on Co)", "starting_structure": "a calculated one from the Materials Project"}, "values": {"has_imaginary_modes": false, "highest_frequency_cm-1": 1051, "optical_frequencies_at_gamma_cm-1": [81, 130, 135, 138, 153, 172, 174, 178, 187, 187, 191, 195, 206, 207, 227, 228, 239, 257, 257, 258, 276, 277, 278, 280, 286, 294, 295, 298, 300, 302, 306, 311, 326, 333, 343, 356, 360, 375, 391, 396, 397, 397, 416, 417, 418, 421, 434, 446, 456, 464, 470, 496, 496, 503, 504, 513, 517, 518, 551, 570, 575, 594, 600, 605, 615, 811, 823, 823, 829, 843, 846, 856, 859, 865, 883, 891, 945, 968, 974, 978, 984], "highest_longitudinal_frequency_at_gamma_cm-1": 1051, "frequencies_at_zone_boundary_cm-1": {"q = (1/2, 0, 0)": [55, 55, 68, 68, 112, 112, 142, 142, 175, 175, 185, 185, 189, 189, 204, 204, 206, 206, 250, 250, 252, 252, 278, 278, 279, 279, 287, 287, 292, 292, 305, 305, 314, 314, 322, 322, 332, 332, 371, 371, 374, 374, 393, 393, 418, 418, 419, 419, 421, 421, 463, 463, 468, 468, 503, 503, 504, 504, 515, 515, 551, 551, 572, 572, 597, 597, 611, 611, 817, 817, 831, 831, 844, 844, 861, 861, 888, 888, 947, 947, 970, 970, 984, 984], "q = (0, 1/2, 0)": [111, 111, 117, 117, 137, 137, 157, 157, 174, 174, 180, 180, 195, 195, 222, 222, 228, 228, 233, 233, 245, 245, 248, 248, 265, 265, 271, 271, 285, 285, 302, 302, 333, 333, 335, 335, 348, 348, 359, 359, 369, 369, 380, 380, 424, 424, 430, 430, 438, 438, 448, 448, 462, 462, 476, 476, 500, 500, 516, 516, 568, 568, 573, 573, 601, 601, 605, 605, 817, 817, 828, 828, 838, 838, 838, 838, 935, 935, 940, 940, 972, 972, 978, 978], "q = (1/2, 1/2, 0)": [117, 117, 117, 117, 135, 135, 135, 135, 187, 187, 187, 187, 208, 208, 208, 208, 232, 232, 232, 232, 240, 240, 240, 240, 271, 271, 271, 271, 294, 294, 294, 294, 338, 338, 338, 338, 353, 353, 353, 353, 372, 372, 372, 372, 427, 427, 427, 427, 445, 445, 445, 445, 469, 469, 469, 469, 506, 506, 506, 506, 570, 570, 570, 570, 603, 603, 603, 603, 823, 823, 823, 823, 838, 838, 838, 838, 937, 937, 937, 937, 974, 974, 974, 974], "q = (0, 0, 1/2)": [127, 127, 136, 136, 144, 144, 149, 149, 156, 156, 164, 164, 191, 191, 201, 201, 224, 224, 233, 233, 241, 241, 243, 243, 260, 260, 282, 282, 285, 285, 306, 306, 318, 318, 339, 339, 341, 341, 343, 343, 356, 356, 357, 357, 411, 411, 439, 439, 461, 461, 468, 468, 469, 469, 477, 477, 510, 510, 514, 514, 539, 539, 561, 561, 582, 582, 626, 626, 820, 820, 837, 837, 854, 854, 868, 868, 869, 869, 877, 877, 999, 999, 1036, 1036], "q = (1/2, 0, 1/2)": [134, 134, 135, 135, 136, 136, 149, 149, 156, 156, 173, 173, 191, 191, 201, 201, 222, 222, 236, 236, 236, 236, 251, 251, 251, 251, 282, 282, 285, 285, 306, 306, 320, 320, 334, 334, 341, 341, 347, 347, 356, 356, 356, 356, 412, 412, 438, 438, 463, 463, 466, 466, 472, 472, 481, 481, 505, 505, 514, 514, 537, 537, 561, 561, 585, 585, 624, 624, 828, 828, 832, 832, 857, 857, 864, 864, 868, 868, 877, 877, 1000, 1000, 1034, 1034], "q = (1/2, 1/2, 1/2)": [138, 138, 138, 138, 164, 164, 164, 164, 191, 191, 191, 191, 208, 208, 208, 208, 226, 226, 226, 226, 239, 239, 239, 239, 269, 269, 269, 269, 283, 283, 283, 283, 323, 323, 323, 323, 341, 341, 341, 341, 364, 364, 364, 364, 419, 419, 419, 419, 467, 467, 467, 467, 484, 484, 484, 484, 511, 511, 511, 511, 539, 539, 539, 539, 598, 598, 598, 598, 830, 830, 830, 830, 848, 848, 848, 848, 903, 903, 903, 903, 1009, 1009, 1009, 1009], "q = (0, 1/2, 1/2)": [147, 147, 148, 148, 156, 156, 170, 170, 173, 173, 187, 187, 206, 206, 210, 210, 218, 218, 230, 230, 239, 239, 251, 251, 266, 266, 268, 268, 280, 280, 286, 286, 322, 322, 326, 326, 340, 340, 345, 345, 360, 360, 364, 364, 417, 417, 422, 422, 464, 464, 472, 472, 476, 476, 491, 491, 509, 509, 514, 514, 537, 537, 540, 540, 593, 593, 602, 602, 818, 818, 837, 837, 847, 847, 852, 852, 900, 900, 905, 905, 1007, 1007, 1012, 1012]}, "dispersion_cm-1": {"(ζ, 0, 0)": {"ζ = 0": [0, 0, 0, 81, 130, 135, 138, 153, 172, 174, 178, 187, 187, 191, 197, 206, 207, 227, 228, 239, 257, 258, 276, 277, 278, 280, 285, 294, 295, 298, 300, 302, 306, 311, 324, 326, 333, 343, 356, 360, 378, 391, 396, 397, 397, 416, 417, 418, 421, 434, 456, 464, 466, 470, 496, 503, 504, 511, 513, 518, 546, 551, 570, 575, 594, 600, 606, 615, 811, 823, 829, 832, 843, 846, 859, 865, 883, 891, 940, 945, 968, 974, 978, 987], "ζ = 1/4*": [29, 34, 57, 74, 102, 136, 150, 158, 163, 176, 177, 178, 188, 189, 198, 205, 214, 218, 235, 243, 256, 258, 277, 278, 279, 280, 284, 288, 294, 297, 301, 306, 307, 312, 323, 327, 329, 338, 361, 366, 377, 384, 392, 396, 410, 417, 418, 418, 420, 430, 459, 465, 465, 469, 498, 503, 504, 509, 513, 517, 548, 551, 570, 574, 595, 599, 608, 614, 813, 821, 830, 832, 843, 845, 859, 863, 885, 890, 943, 946, 968, 972, 981, 987], "ζ = 1/2": [55, 55, 68, 68, 112, 112, 142, 142, 175, 175, 185, 185, 189, 189, 204, 204, 206, 206, 250, 250, 252, 252, 278, 278, 279, 279, 287, 287, 292, 292, 305, 305, 314, 314, 322, 322, 332, 332, 371, 371, 374, 374, 393, 393, 418, 418, 419, 419, 421, 421, 463, 463, 468, 468, 503, 503, 504, 504, 515, 515, 551, 551, 572, 572, 597, 597, 611, 611, 817, 817, 831, 831, 844, 844, 861, 861, 888, 888, 947, 947, 970, 970, 984, 984]}, "(0, ζ, 0)": {"ζ = 0": [0, 0, 0, 81, 130, 135, 138, 153, 172, 174, 178, 187, 187, 191, 195, 206, 207, 228, 236, 239, 257, 257, 258, 276, 278, 280, 284, 286, 294, 298, 299, 300, 302, 306, 311, 326, 333, 343, 356, 360, 375, 391, 397, 397, 399, 416, 418, 421, 434, 442, 446, 456, 464, 480, 496, 496, 504, 513, 517, 518, 551, 555, 570, 575, 594, 600, 605, 615, 811, 823, 823, 829, 843, 846, 856, 865, 883, 891, 945, 960, 968, 974, 978, 984], "ζ = 1/4*": [54, 58, 107, 122, 135, 140, 143, 152, 157, 166, 172, 184, 196, 206, 209, 213, 225, 227, 231, 242, 245, 246, 248, 259, 268, 276, 277, 278, 289, 290, 301, 308, 317, 323, 323, 331, 339, 346, 359, 368, 373, 378, 384, 385, 415, 416, 426, 430, 433, 447, 447, 448, 458, 473, 484, 491, 496, 510, 515, 518, 559, 562, 571, 576, 597, 600, 604, 612, 813, 821, 822, 830, 841, 843, 843, 851, 905, 914, 946, 954, 972, 972, 976, 982], "ζ = 1/2": [111, 111, 117, 117, 137, 137, 157, 157, 174, 174, 180, 180, 195, 195, 222, 222, 228, 228, 233, 233, 245, 245, 248, 248, 265, 265, 271, 271, 285, 285, 302, 302, 333, 333, 335, 335, 348, 348, 359, 359, 369, 369, 380, 380, 424, 424, 430, 430, 438, 438, 448, 448, 462, 462, 476, 476, 500, 500, 516, 516, 568, 568, 573, 573, 601, 601, 605, 605, 817, 817, 828, 828, 838, 838, 838, 838, 935, 935, 940, 940, 972, 972, 978, 978]}, "(0, 0, ζ)": {"ζ = 0": [0, 0, 0, 81, 130, 135, 138, 153, 172, 174, 178, 187, 188, 193, 195, 206, 207, 227, 232, 239, 257, 257, 258, 276, 277, 278, 280, 286, 294, 295, 298, 300, 302, 306, 311, 326, 333, 343, 356, 363, 375, 396, 397, 397, 416, 417, 418, 421, 434, 438, 446, 464, 464, 470, 496, 503, 504, 508, 517, 518, 535, 551, 570, 575, 600, 605, 615, 629, 811, 823, 823, 830, 843, 846, 856, 859, 865, 883, 891, 948, 968, 978, 984, 1051], "ζ = 1/4*": [73, 74, 106, 124, 138, 143, 147, 154, 168, 173, 176, 179, 190, 196, 200, 210, 222, 229, 230, 232, 237, 253, 254, 258, 260, 264, 265, 280, 288, 294, 296, 300, 302, 311, 327, 332, 335, 341, 348, 354, 354, 372, 389, 402, 405, 410, 436, 437, 446, 451, 464, 464, 470, 474, 479, 497, 504, 506, 507, 507, 536, 555, 566, 569, 591, 595, 613, 630, 814, 822, 830, 832, 851, 852, 857, 861, 868, 878, 887, 910, 987, 988, 1009, 1048], "ζ = 1/2": [127, 127, 136, 136, 144, 144, 149, 149, 156, 156, 164, 164, 191, 191, 201, 201, 224, 224, 233, 233, 241, 241, 243, 243, 260, 260, 282, 282, 285, 285, 306, 306, 318, 318, 339, 339, 341, 341, 343, 343, 356, 356, 357, 357, 411, 411, 439, 439, 461, 461, 468, 468, 469, 469, 477, 477, 510, 510, 514, 514, 539, 539, 561, 561, 582, 582, 626, 626, 820, 820, 837, 837, 854, 854, 868, 868, 869, 869, 877, 877, 999, 999, 1036, 1036]}}, "density_of_states": {"bin_width_cm-1": 100, "percent_of_modes": [1, 15, 21, 15, 15, 11, 3, 0, 12, 6, 2]}, "mean_frequency_cm-1": 444, "mean_frequency_by_element_cm-1": {"Mg": 331, "Co": 202, "Si": 586, "O": 497}, "debye_temperature_of_the_mean_frequency_K": 852, "widest_gap_cm-1": 181, "branch_groups": [{"branches": 60, "range_cm-1": [0, 518], "kinetic_energy_percent": {"O": 52, "Co": 20, "Mg": 19}}, {"branches": 8, "range_cm-1": [534, 630], "kinetic_energy_percent": {"O": 78, "Si": 14}}, {"branches": 12, "range_cm-1": [811, 960], "kinetic_energy_percent": {"O": 71, "Si": 28}}, {"branches": 4, "range_cm-1": [968, 1051], "kinetic_energy_percent": {"O": 54, "Si": 45}}], "zero_point_energy_meV_per_atom": 82.6, "vibrational_free_energy_meV_per_atom": {"50 K": 83, "100 K": 82, "200 K": 76, "298 K": 63, "600 K": -7, "1000 K": -155}, "vibrational_entropy_J_per_K_mol_atoms": {"50 K": 0.4, "100 K": 2.7, "200 K": 9.1, "298 K": 15.1, "600 K": 29.1, "1000 K": 41.0}, "isochoric_heat_capacity_J_per_K_mol_atoms": {"50 K": 1.4, "100 K": 5.7, "200 K": 13.0, "298 K": 17.2, "600 K": 22.2, "1000 K": 23.9}, "isochoric_specific_heat_at_298_K_J_per_g_K": 0.687, "mean_on_site_force_constant_N_per_m": {"Mg": 180, "Co": 165, "Si": 730, "O": 288}, "rms_displacement_along_one_axis_at_298_K_Å": {"Mg": 0.074, "Co": 0.069, "Si": 0.061, "O": 0.074}, "rms_displacement_along_one_axis_at_0_K_Å": {"Mg": 0.05, "Co": 0.04, "Si": 0.04, "O": 0.053}, "rms_displacement_by_axis_at_298_K_Å": {"Mg": {"a": 0.086, "b": 0.068, "c": 0.068}, "Co": {"a": 0.068, "b": 0.07, "c": 0.071}, "Si": {"a": 0.065, "b": 0.063, "c": 0.054}, "O": {"a": 0.078, "b": 0.074, "c": 0.069}}}, "ground_state": {"method": "r²SCAN+U", "program": "dft", "energy_above_hull_meV_per_atom": 13, "magnetic_order": "antiferromagnetic"}, "notes_on_the_results": {"notes": ["The zone's boundary is listed only where a wave doubles the cell. The softest mode there has 37% of its kinetic energy on O, 30% on Co, 17% on Si and 16% on Mg, and moves the atoms mostly along b.", "The forces are those of its calculated antiferromagnetic order at 0 K."]}, "run_times": {"this_property": ["r²SCAN+U single point, 115 runs (spin-polarised): from 24 s (28 atoms, 64 k-points) to 2.3 min (56 atoms, 32 k-points) on 16 vCPUs (AMD EPYC), summing to 2.5 h.", "PBEsol+U single point, 2 runs (28 atoms, 36 k-points, spin-polarised): 22 to 24 s each on 4 vCPUs.", "PBEsol+U single point (28 atoms, 120 k-points, spin-polarised): 40 s on 16 vCPUs (Intel Xeon).", "PBEsol+U search for the lowest filling of the orbitals (28 atoms, 12 k-points, spin-polarised, light settings): 58 s on 4 vCPUs (AMD EPYC).", "PBEsol+U relaxation (28 atoms, 36 k-points, spin-polarised, 5 steps): 49 s on 4 vCPUs (Intel Xeon 6975P-C).", "PBEsol+U single point with band energies, 2 runs (28 atoms, 120 k-points, spin-polarised): 32 s (bands at 72 k-points) and 35 s (bands at 4 k-points) on 16 vCPUs (AMD EPYC).", "PBEsol+U DFPT permittivity and Born charges with their ground state (28 atoms, 48 k-points, 192-point k-mesh for the field's response in a reduced basis, spin-polarised): 2.2 min on one H100 GPU.", "phonopy, phonon spectrum and thermal properties from given force constants (28 atoms): 6 s on 4 vCPUs (AMD EPYC).", "phonopy, phonon density of states from given force constants (28 atoms): 3 s on 4 vCPUs (AMD EPYC).", "phonopy, phonon dispersion from given force constants (28 atoms): 2 s on 4 vCPUs (AMD EPYC).", "Together these used 41 vCPU-hours and 2.2 min of an H100."]}}